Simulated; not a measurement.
{"formula": "Ni6O7", "space_group": "P-1", "property": "relaxed structure and formation energy", "method": {"name": "r²SCAN+U (U = 2.4 eV on Ni)", "program": "dft", "known_error": "On oxides and halides with a U in our tests, it missed measured formation enthalpies by 0.03 eV per atom and volumes by 1% on average. Its competing phases and elements may have used any of our builds. Put on one zero, their energies agreed within 0.13 meV per atom in nine of ten, but about one magnetic run in fifty ended in another state."}, "notes": ["A learned potential took the relaxation's first steps, and DFT finished it. No distortion of lower symmetry was looked for, except any that an order of spins or orbitals brings, so the crystal may be unstable against one.", "The hull is built from a list of measured and predicted phases of these elements, in the same method. Most of those were relaxed by a learned potential and then loosely by DFT, which in a few left the potential's cell as it was.", "The energies of the metals with a U, and of O₂, F₂ and Cl₂, each have a shift that is fitted to measured formation enthalpies.", "A label such as Ni1 counts that element's sites, in the structure's order.", "The formation energy is relative to Ni's fitted energy and O₂'s fitted energy.", "Its gap is called direct or indirect in the zone of the magnetic cell, which is twice as large as the crystal's primitive cell and folds its bands.", "In our tests on oxides of divalent Mn or Ni, the gap in r²SCAN with a U was mostly too narrow, by up to 1.8 eV.", "r²SCAN+U can choose the wrong magnetic order, or give one to a crystal that really has none."], "caution": "Some of these results are doubtful; see the notes after them.", "structure": {"cell": {"a": 5.039, "b": 5.809, "c": 8.915, "alpha": 89.83, "beta": 83.59, "gamma": 73.02}, "sites": [["Ni", "1a", 0, 0, 0], ["Ni", "1c", 0, 0.5, 0], ["Ni", "2i", 0.1459, 0.2124, 0.7163], ["Ni", "2i", 0.2741, 0.9315, 0.4316], ["Ni", "2i", 0.2881, 0.4283, 0.4279], ["Ni", "2i", 0.4237, 0.1469, 0.1472], ["Ni", "2i", 0.4385, 0.6368, 0.1434], ["O", "2i", 0.0062, 0.2302, 0.5112], ["O", "2i", 0.1693, 0.4804, 0.2106], ["O", "2i", 0.1674, 0.9333, 0.1993], ["O", "2i", 0.2924, 0.1839, 0.9273], ["O", "2i", 0.3, 0.6673, 0.9326], ["O", "2i", 0.4573, 0.3624, 0.6301], ["O", "2i", 0.4665, 0.9065, 0.638]], "relaxed_in": "r²SCAN+U (U = 2.4 eV on Ni)", "before_relaxation": {"source": "a calculated one from the Materials Project", "space_group": "P-1", "cell": {"a": 5.072, "b": 5.818, "c": 8.934, "alpha": 89.87, "beta": 83.76, "gamma": 73.16}, "sites": [["Ni", "1a", 0, 0, 0], ["Ni", "1c", 0, 0.5, 0], ["Ni", "2i", 0.1453, 0.2121, 0.7184], ["Ni", "2i", 0.2741, 0.9321, 0.4315], ["Ni", "2i", 0.2851, 0.4288, 0.4297], ["Ni", "2i", 0.4234, 0.1468, 0.1474], ["Ni", "2i", 0.4404, 0.6359, 0.1459], ["O", "2i", 0.0087, 0.2312, 0.514], ["O", "2i", 0.165, 0.4767, 0.2116], ["O", "2i", 0.1649, 0.9387, 0.2023], ["O", "2i", 0.2904, 0.1832, 0.9256], ["O", "2i", 0.3023, 0.6694, 0.9395], ["O", "2i", 0.4576, 0.364, 0.6331], ["O", "2i", 0.4631, 0.9047, 0.638]]}}, "values": {"formation_energy_eV_per_atom": -1.097, "energy_above_hull_meV_per_atom": 56, "band_gap_eV": 0.38, "gap_is_direct": false, "least_direct_gap_eV": 0.63, "density_g_per_cm3": 6.22, "volume_Å3_per_atom": 9.54, "magnetic_order": "antiferromagnetic", "kind_of_order_is_decided_in_this_method": true, "net_moment_μB_per_formula_unit": 0.0, "dimensions_of_bonding": 3, "is_polar": false, "nearest_neighbours_Å": {"Ni–O": 1.87}, "neighbours": {"Ni1, Ni2, Ni3, Ni5 and Ni6": "6 O at 2.02 to 2.15 Å [NiO₆ octahedron, angles 79 to 103°]", "Ni4 and Ni7": "6 O at 1.87 to 2.20 Å [NiO₆ octahedron, uneven bonds, angles 84 to 100°]", "O1, O2, O3, O5, O6 and O7": "5 Ni at 1.87 to 2.20 Å", "O4": "6 Ni at 1.99 to 2.13 Å"}, "shortest_distances_of_other_pairs_Å": {"Ni–Ni": 2.78}, "lowest_mixture_of_other_formulas": [{"formula": "Ni7O8", "space_group": "Fm-3m", "share_of_atoms": 0.989, "formation_energy_eV_per_atom": -1.166, "structure_is_from": "our own calculations"}, {"formula": "O2", "share_of_atoms": 0.011}], "energy_above_that_mixture_meV_per_atom": 56}, "notes_on_the_results": {"notes": ["Through its 6 O, each Ni shares edges with 9 to 11 Ni, and corners with 3 to 6 Ni (Ni–O–Ni 166 to 179°).", "No other structure of this formula was found to lie lower.", "Against the structure on which the magnetic orders were first compared, the lowest one's relaxation strains the crystal by up to 2.0% and shifts atoms by up to 0.10 Å.", "Occupations of the d shells' natural orbitals, out of 1 for each spin, with U = 2.4 eV on Ni: Ni1, majority 1.00 × 3, 0.98, 0.97 and minority 1.00 × 3, 0.18, 0.13; Ni2, majority 1.00 × 3, 0.99 × 2 and minority 1.00 × 2, 0.99, 0.17, 0.15; Ni3, majority 1.00 × 3, 0.99 × 2 and minority 1.00, 0.99 × 2, 0.16, 0.15; Ni4, majority 1.00 × 3, 0.99, 0.66 and minority 1.00 × 3, 0.33, 0.20. Other sites are left out.", "The electrons with a U may settle in several states, and this is the lowest that a search found in this cell."]}, "run_times": {"relaxation_and_ground_state": ["The learned potential PET-OMat, first guess at the structure, which DFT may not use (26 atoms): 7 s on 4 vCPUs (Intel Xeon).", "r²SCAN+U single point, 69 runs: from 12 s (26 atoms, 40 k-points, spin-polarised) to 3.0 min (52 atoms, 224 k-points, spin-polarised) on 16 vCPUs (AMD EPYC), summing to 51 min.", "r²SCAN+U search for the lowest filling of the orbitals (26 atoms, 12 k-points, spin-polarised, light settings): 88 s on 4 vCPUs (AMD EPYC).", "r²SCAN+U search for the lowest filling of the orbitals (52 atoms, 9 k-points, spin-polarised, light settings): 23 s on 16 vCPUs (AMD EPYC).", "r²SCAN+U relaxation, 6 runs (spin-polarised): from 1.8 min (26 atoms, 192 k-points, 8 steps) to 5.6 min (52 atoms, 96 k-points, 10 steps) on 16 vCPUs (AMD EPYC), summing to 18 min.", "r²SCAN+U single point with band energies, 2 runs (52 atoms, 224 k-points, spin-polarised): 3.6 min (bands at 44 k-points) and 5.5 min (bands at 163 k-points) on 16 vCPUs (AMD EPYC).", "Together these used 21 vCPU-hours."]}}